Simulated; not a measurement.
{"formula": "Nb3Te2S2", "space_group": "P6_3/m", "property": "random alloy", "of": {"alloy": "Nb3(Te1-xSx)4", "x": 0.5}, "method": {"name": "r²SCAN+rVV10 on a special quasirandom cell of 56 atoms, at 0 K and without the entropy of mixing", "program": "The DFT code, and icet 4.0 for the arrangement", "known_error": "We have no test on such alloys, and in our tests on eight alloys of two metals, the mixing energy missed the measured or fitted one by 17 meV per atom on average, and by 48 in Cu–Au."}, "notes": ["Neither end member was found to have moments, and the cell was calculated without spin.", "The distances are means over each shared site's 4 or 6 nearest atoms.", "Te is spread evenly over 2 kinds of site, though real atoms may prefer one.", "The formation energy is relative to bcc Nb, orthorhombic S₈ and trigonal Te."], "structure": {"cell": {"a": 10.15, "c": 3.548}, "sites": [["Nb", "6h", 0.4873, 0.1069, 0.25], [{"Te": 0.5, "S": 0.5}, "2c", "1/3", "2/3", 0.25], [{"Te": 0.5, "S": 0.5}, "6h", 0.3395, 0.2807, 0.25]], "relaxed_in": "r²SCAN+rVV10", "starting_structure": "one between the relaxed Nb3Te4 and Nb3S4, both begun in the structure of Nb3Te4, which is a measured one from the Crystallography Open Database"}, "values": {"mixing_energy_meV_per_atom": 59.7, "interaction_parameter_eV_per_shared_site": 0.418, "formation_energy_eV_per_atom": -0.878, "density_g_per_cm3": 6.28, "volume_Å3_per_atom": 22.6, "volume_above_vegards_law_percent": 0.6, "mean_nearest_neighbour_distances_Å": {"Nb–Te": 2.83, "Nb–S": 2.59}}, "ground_state": {"method": "r²SCAN+rVV10", "program": "dft", "energy_above_hull_meV_per_atom": 73}, "notes_on_the_results": {"notes": ["Among measured and predicted phases the hull is of Nb6Te3S5 (P-6) and Nb3Te4 (P6_3/m), and lies 13 meV per atom below the end members in this structure, from which the mixing energy is taken.", "The mixing energy takes the end members on their usual meshes, and would be 59.7 meV per atom with them on the cell's own k-points. In our tests on small cells of metals, the k-points left errors of up to 4 meV per atom in the mixing energy.", "The structure is the supercell's average, in Nb3Te4's symmetry, and the atoms lie up to 0.40 Å from its sites. A learned potential took the relaxation's first steps, and DFT finished it."]}, "run_times": {"this_property": ["r²SCAN+rVV10 single point, 5 runs (14 atoms): from 16 s to 55 s (both of those: 160 k-points, spin-polarised, light settings) on 4 vCPUs, summing to 3.0 min.", "r²SCAN+rVV10 relaxation (14 atoms, 160 k-points, 6 steps): 4 s on one H100 GPU.", "r²SCAN+rVV10 single point with band energies (14 atoms, 176 k-points, bands at 80 k-points): 14 s on 16 vCPUs (AMD EPYC).", "r²SCAN+rVV10 single point with density of states (14 atoms, 72 k-points, 576-point k-mesh for the density of states): 21 s on 4 vCPUs (Intel Xeon 6975P-C).", "r²SCAN+rVV10+SOC single point with density of states (14 atoms, 72 k-points, 576-point k-mesh for the density of states): 1.9 min on 16 vCPUs (AMD EPYC).", "The learned potential PET-MAD, first guess at the structure, which DFT may not use (14 atoms): 10 s on 4 vCPUs (Intel Xeon).", "r²SCAN+rVV10 single point, 2 runs (14 atoms): 12 s (176 k-points, light settings) and 19 s (63 k-points, spin-polarised) on 4 vCPUs (AMD EPYC).", "r²SCAN+rVV10 single point, 6 runs: from 7 s (14 atoms, 176 k-points, spin-polarised, light settings) to 2.5 min (56 atoms, 80 k-points) on 16 vCPUs (AMD EPYC), summing to 3.6 min.", "r²SCAN+rVV10 relaxation, 2 runs (6 steps): 10 s (14 atoms, 176 k-points) and 3.3 min (56 atoms, 48 k-points) on 16 vCPUs (AMD EPYC).", "r²SCAN+rVV10 single point with band energies (14 atoms, 192 k-points, bands at 122 k-points): 9 s on 16 vCPUs (AMD EPYC).", "The learned potential PET-MAD, relaxations of the shaken end members, with the choice of their supercell (56 atoms): 28 s on 4 vCPUs (Intel Xeon).", "icet and the learned potential PET-MAD, search for a special quasirandom structure, and its relaxation to start DFT from (56 atoms): 55 s on 4 vCPUs (Intel Xeon).", "Together these used 2.9 vCPU-hours and 4 s of an H100.", "Of these, the runs added for a random alloy's supercell (methods run: r²SCAN+rVV10, a learned potential) used 2.3 vCPU-hours and 4 s of an H100.", "A calculation may also rest on runs that weren't added for it.", "Its runs, timed or not, include those on its pure end members."]}}